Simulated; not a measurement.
{"formula": "Cs3K2CuSb2", "space_group": "R-3m", "property": "orbital make-up of the electronic states", "method": {"name": "r²SCAN+rVV10, with Löwdin's projections of the states", "program": "our DFT code", "known_error": "In our tests on 61 crystals, our DFT code and VASP agreed within 0.05 eV on a centre and 1 point on a share nine times in ten, but another choice of orbitals often changes a share by 10 to 60% of itself, and typically moves a centre by 0.1 eV, or by 0.3 for an early metal's d and 0.7 for a metal's p."}, "notes": ["Our DFT code projects the states on free atoms' orbitals, made orthogonal by Löwdin's method, and our own script averages over energy, so counts and shares are approximate.", "A shell's centre is the mean energy of the middle 80% of its filled states, over all its element's atoms, and its marks are the means around their 10% and 90% points. Its count includes its share of the bonds, so a formally empty shell has one too.", "The shares of the highest filled and the lowest empty state are means over any states that are degenerate with them. Those within 0.3 eV can differ, since a flatter band nearby can outweigh that state.", "The empty d shell of Cs isn't projected on, so the other atoms' shares take in part of that weight.", "These states are calculated without spin–orbit coupling, which would split Cs 5p and Sb 5p.", "The remaining notes are on the crystal's structure and ground state.", "The gap in r²SCAN+rVV10 is typically 20 to 30% too narrow, by our tests.", "With spin–orbit coupling a gap in r²SCAN+rVV10 is usually too narrow, so it needn't be nearer the real one than the gap without."], "caution": "Some of these results are doubtful; see the notes after them.", "values": {"filled_shells": {"Cs 5p": {"electrons_per_atom": 6.0, "centre_eV": -9.93, "lower_mark_eV": -10.4, "upper_mark_eV": -9.4}, "K 3p": {"electrons_per_atom": 6.0, "centre_eV": -14.94, "lower_mark_eV": -15.0, "upper_mark_eV": -14.9}, "Cu 3d": {"electrons_per_atom": 9.9, "centre_eV": -1.85, "lower_mark_eV": -2.3, "upper_mark_eV": -1.3}, "Sb 5s": {"electrons_per_atom": 1.7, "centre_eV": -7.8, "lower_mark_eV": -8.2, "upper_mark_eV": -6.9}, "Sb 5p": {"electrons_per_atom": 4.7, "centre_eV": -0.84, "lower_mark_eV": -2.4, "upper_mark_eV": -0.2}}, "shares_within_0.3_eV_of_the_valence_band_top_percent": {"Sb 5p": 73, "Cu 3d": 14, "the rest": 12}, "shares_within_0.3_eV_of_the_conduction_band_bottom_percent": {"Sb 5p": 4, "Sb 5s": 2, "Cu 3d": 1, "the rest": 93}, "shares_of_the_highest_filled_state_percent": {"Sb 5p": 79, "Cu 3d": 14, "the rest": 7}, "shares_of_the_lowest_empty_state_percent": {"Sb 5s": 29, "Cu 3d": 4, "the rest": 67}}, "structure": {"cell": {"a": 6.176, "c": 28.264}, "sites": [["Cs", "3a", 0, 0, 0], ["Cs", "6c", 0, 0, 0.142], ["K", "6c", 0, 0, 0.2854], ["Cu", "3b", 0, 0, 0.5], ["Sb", "6c", 0, 0, 0.4118]], "relaxed_in": "r²SCAN+rVV10", "starting_structure": "a calculated one from the Open Quantum Materials Database"}, "ground_state": {"method": "r²SCAN+rVV10", "program": "our DFT code", "energy_above_hull_meV_per_atom": 0, "magnetic_order": "none"}, "notes_on_the_results": {"notes": ["Energies are from the valence-band top, and states are counted down to −12 eV, or −17 for Cs 5p, K 3p, Sb 5s and Sb 5p. A shell may have gaps between its marks, so its centre is a mean and needn't be a level. Weight in a distant band can pull a mark far out, and the centre too.", "The highest energy at which Cs 5p holds most of the states is −9.29 eV, and the next band begins 1.10 eV above that. The highest energy at which K 3p holds most of the states is −14.89 eV, and the next band begins 4.40 eV above that.", "The rest of the states lies in shells that aren't named, such as most elements' outer s, or in no orbital, as between the atoms. At the conduction-band bottom it is so large that the named shells are a poor description. Most metals' empty p shells aren't projected on, so their neighbours' counts and shares take in part of that weight."]}, "run_times": {"this_property": ["Our DFT code, r²SCAN+rVV10 single point with density of states (8 atoms, 5×5×5 k-mesh, 11×11×11 k-mesh for the density of states): 43 s on 16 vCPUs (Intel Xeon)."]}}